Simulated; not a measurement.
{"formula": "Dy2Tc2O7", "space_group": "Fd-3m", "property": "altermagnetism and spin splitting", "method": {"name": "r²SCAN", "program": "our DFT code", "known_error": "Its classing of a given order agreed with a second analysis for all 137 antiferromagnets in our tests, so it is as sure as the calculated order and structure."}, "notes": ["These values belong to the calculated collinear order, which may well not be the real one, and another order would have others.", "The class leaves out the moments of the 4f electrons that are held in the core, and so holds only while those have no order of their own.", "The remaining notes are on the crystal's structure and ground state.", "Dy is calculated as trivalent, with its 4f electrons held in the core, so their moment and levels are left out. Its PAW file is pslibrary's, regenerated with an added f projector that was set by agreement with VASP.", "r²SCAN can choose the wrong magnetic order, or give one to a crystal that really has none."], "caution": "The crystal's structure or ground state is in some doubt; see the notes after the results.", "values": {"is_altermagnet_without_4f_moments": false, "largest_spin_moment_within_a_sphere_without_4f_moments_μB": 1.7, "best_other_order_less_best_altermagnet_meV_per_magnetic_atom": -6.6}, "structure": {"origin_choice": 2, "cell": {"a": 10.21}, "sites": [["Dy", "16c", 0, 0, 0], ["Tc", "16d", 0.5, 0.5, 0.5], ["O", "8a", 0.125, 0.125, 0.125], ["O", "48f", 0.4132, 0.125, 0.125]], "relaxed_in": "r²SCAN", "starting_structure": "a calculated one from the Materials Project"}, "ground_state": {"method": "r²SCAN", "program": "our DFT code", "energy_above_hull_meV_per_atom": 0, "magnetic_order_without_4f_moments": "antiferromagnetic"}, "notes_on_the_results": {"notes": ["In the calculated order, spins are opposed in 2/3 of the Tc–Tc pairs at 3.61 Å. The real crystal's pattern can be another.", "It isn't an altermagnet, since a translation takes one spin's atoms to the other's, which makes the two spins' bands the same at every k-point. Of the orders that were searched, the best altermagnet lies 6.6 meV per Tc higher. That compares the best order of each sort on the structure and k-points of the search's rougher runs, and so leaves out what each gains by relaxing. The two oppose about the same shares of the near pairs of spins, so a list of orders by those shares may show them as one.", "The remaining notes are on the crystal's structure and ground state.", "In its magnetic order, a distortion shifts atoms by up to 0.01 Å, which is averaged out in the structure that is given.", "Without a U, the gap in r²SCAN of a compound with moments on an open d shell can be several times too narrow."]}}